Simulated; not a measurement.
{"formula": "K2MgNpSe4", "space_group": "P2/m", "property": "altermagnetism and spin splitting", "method": {"name": "r²SCAN+rVV10", "program": "dft", "known_error": "Its classing of a given order agreed with a second analysis for all 137 antiferromagnets in our tests, so it is as sure as the calculated order and structure."}, "notes": ["The values leave out spin–orbit coupling.", "The remaining notes are on the crystal's structure and ground state.", "A partly filled 5f shell has several states in r²SCAN, and a calculation can end in one that is up to 0.1 eV per atom above the lowest, with another gap and another ranking of the magnetic orders.", "The moments on neptunium are the spins alone, without the orbital moment, which opposes the spin and is usually as large or larger. The real moments on neptunium, and their order, may be quite different, or they may vanish.", "r²SCAN puts the filled 5f levels of neptunium too high and the empty ones too low, so the real gap may be much wider than r²SCAN's.", "r²SCAN+rVV10 can choose the wrong magnetic order, or give one to a crystal that really has none."], "structure": {"cell": {"a": 7.03, "b": 4.167, "c": 7.911, "beta": 107.71}, "sites": [["K", "1a", 0, 0, 0], ["K", "1e", 0.5, 0.5, 0], ["Mg", "1f", 0, 0.5, 0.5], ["Np", "1g", 0.5, 0, 0.5], ["Se", "2m", 0.2316, 0, 0.6979], ["Se", "2n", 0.2615, 0.5, 0.2932]], "relaxed_in": "r²SCAN+rVV10", "starting_structure": "a calculated one from the Alexandria database"}, "values": {"is_altermagnet": false, "largest_spin_moment_within_a_sphere_μB": 3.05}, "ground_state": {"method": "r²SCAN+rVV10", "program": "dft", "energy_above_hull_meV_per_atom": 13, "magnetic_order": "antiferromagnetic"}, "notes_on_the_results": {"notes": ["In the calculated order, spins are parallel out to 4.17 Å, and opposed in all of the Np–Np pairs at 7.03 Å and in all at 7.91 Å. The real crystal's pattern can be another.", "It isn't an altermagnet, since a translation takes one spin's atoms to the other's, which makes the two spins' bands the same at every k-point. None of the orders that were searched is one."]}}